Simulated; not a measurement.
{"formula": "Au4ZnIn2Sn3", "space_group": "P3m1", "property": "Mössbauer parameters", "of": {"nucleus": "197Au"}, "method": {"name": "r²SCAN", "program": "dft", "known_error": "Those of linear gold(I) were 11 to 38% too small, and those of square-planar gold(III) up to 1.9 mm/s off, most of all where the measured one is near zero."}, "notes": ["Spin–orbit coupling is left out, which can move the gradients at and beside Au, In and Sn. In our tests it moved some heavy elements' by next to nothing, and Bi's in Bi₂Se₃ by over half.", "The line was fitted to shifts from −1.47 to +2.45 mm/s, so one outside that range may be further off."], "structure": {"cell": {"a": 4.44, "c": 13.272}, "sites": [["Au", "1a", 0, 0, 0], ["Au", "1a", 0, 0, 0.2142], ["Au", "1b", "1/3", "2/3", 0.494], ["Au", "1b", "1/3", "2/3", 0.7062], ["Zn", "1a", 0, 0, 0.4189], ["In", "1b", "1/3", "2/3", 0.2919], ["In", "1b", "1/3", "2/3", 0.9235], ["Sn", "1a", 0, 0, 0.7829], ["Sn", "1c", "2/3", "1/3", 0.11], ["Sn", "1c", "2/3", "1/3", 0.5831]], "relaxed_in": "r²SCAN", "starting_structure": "a calculated one, made by putting other elements into a structure from the Materials Project or the Crystallography Open Database and relaxing it with the learned potential PET-OMat"}, "values": {"sites": {"Au1": {"isomer_shift_mm_per_s": null, "quadrupole_splitting_mm_per_s": -0.76, "Vzz_1e21_V_per_m2": -7.13, "asymmetry": 0, "Vzz_axis": "along c (along its bonds to Au and Sn)"}, "Au2": {"isomer_shift_mm_per_s": null, "quadrupole_splitting_mm_per_s": -0.87, "Vzz_1e21_V_per_m2": -8.21, "asymmetry": 0, "Vzz_axis": "along c (along its bonds to Au and Zn)"}, "Au3": {"isomer_shift_mm_per_s": null, "quadrupole_splitting_mm_per_s": -0.97, "Vzz_1e21_V_per_m2": -9.15, "asymmetry": 0, "Vzz_axis": "along c (along its bonds to Au and In)"}, "Au4": {"isomer_shift_mm_per_s": null, "quadrupole_splitting_mm_per_s": -0.69, "Vzz_1e21_V_per_m2": -6.54, "asymmetry": 0, "Vzz_axis": "along c (along its bonds to Au and In)"}}}, "ground_state": {"method": "r²SCAN", "program": "dft", "energy_above_hull_meV_per_atom": 23, "magnetic_order": "none"}, "notes_on_the_results": {"notes": ["The parameters are for atoms at rest. Velocities are for the γ ray of 77.3 keV. The splitting has the sign of eQVzz, for the ground level's tabulated quadrupole moment Q of +547 mb (Stone, IAEA, INDC(NDS)-0833, 2021). A site's number counts its element's sites in the structure's order.", "At Au1 the isomer shift comes out as +3.14 mm/s.", "At Au2 the isomer shift comes out as +3.57 mm/s.", "At Au3 the isomer shift comes out as +3.60 mm/s.", "At Au4 the isomer shift comes out as +2.91 mm/s.", "By Löwdin's projections in the DFT code, Au1's d orbitals hold 9.60 electrons, and dxy + dx²−y² − (dxz + dyz)/2 − dz² is +0.01, with z along the axis of Vzz; Au2's d orbitals hold 9.62 electrons, and dxy + dx²−y² − (dxz + dyz)/2 − dz² is −0.02, with z along the axis of Vzz; Au3's d orbitals hold 9.65 electrons, and dxy + dx²−y² − (dxz + dyz)/2 − dz² is +0.02, with z along the axis of Vzz. These counts move charge from anions to cations, so they compare only between sites with like neighbours, and to about 0.03 electron. A positive imbalance makes Vzz more positive, but uneven p orbitals, which aren't counted, often outweigh it.", "The isomer shift is against a source in Pt, from the density at the nucleus by a straight line that is fitted to the measured shifts of 12 sites. It misses those by nearly a fifth of their range, so the shift isn't given as a value."]}, "run_times": {"this_property": ["r²SCAN single point with electric field gradients (10 atoms, 2,304 k-points): 6.8 min on 4 vCPUs (Intel Xeon).", "r²SCAN single point with electric field gradients on a coarser k-mesh as a check (10 atoms, 980 k-points): 1.9 min on 4 vCPUs (Intel Xeon).", "r²SCAN single point (10 atoms, 484 k-points): 49 s on 4 vCPUs (AMD EPYC).", "Together these used 38 vCPU-minutes."]}}